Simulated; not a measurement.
{"formula": "EuMgRh", "space_group": "P-62m", "property": "Mössbauer parameters", "of": {"nucleus": "151Eu"}, "method": {"name": "r²SCAN", "program": "dft", "known_error": "In our tests its isomer shifts missed 26 measured ones by 1.3 mm/s on average, of a range of 14."}, "notes": ["The parameters are for atoms at rest. Velocities are for the γ ray of 21.54 keV. The coupling is eQVzz, for the ground level's tabulated quadrupole moment Q of +903 mb (Stone, IAEA, INDC(NDS)-0833, 2021).", "The isomer shift is against EuF₃, from the density at the nucleus by a straight line that is fitted to the measured shifts of 26 sites. It spreads the shifts of Eu(II) about half as widely again as they are measured. For Eu(III) it has held only in oxides and a fluoride. Beside Cl and Br, r²SCAN left that ion partly divalent, and its shift 4 mm/s too low. We haven't compared this nucleus's calculated couplings with measured ones.", "Spin–orbit coupling is left out, which can move the gradients at and beside Eu. In our tests it moved some heavy elements' by next to nothing, and Bi's in Bi₂Se₃ by over half.", "The gradients are those of the magnetic state, whose order, uneven filling of the orbitals or slight distortion can give a site a gradient or an asymmetry that the structure's symmetry forbids.", "In a metal, Eu that is really trivalent or of intermediate valence can come out too nearly divalent, with a shift that is several mm/s too low.", "The remaining notes are on the crystal's structure and ground state.", "r²SCAN puts Eu's filled 4f levels too high, which narrows the gap of a compound of divalent Eu or closes it, and its volume can be 5% too small. It also binds trivalent Eu too weakly, by about 0.6 eV for each Eu atom beyond its usual error, in our test against measurement.", "r²SCAN can choose the wrong magnetic order in a metal."], "caution": "The crystal's structure or ground state is in some doubt; see the notes after the results.", "values": {"sites": {"Eu": {"isomer_shift_mm_per_s": -3.4, "quadrupole_coupling_mm_per_s": -4.27, "Vzz_1e21_V_per_m2": -3.4, "asymmetry": 0.79, "Vzz_axis": "along c"}}}, "structure": {"cell": {"a": 7.272, "c": 4.269}, "sites": [["Eu", "3f", 0.4183, 0, 0], ["Mg", "3g", 0.7598, 0, 0.5], ["Rh", "1a", 0, 0, 0], ["Rh", "2d", "1/3", "2/3", 0.5]], "relaxed_in": "r²SCAN", "starting_structure": "a calculated one from the Alexandria database"}, "ground_state": {"method": "r²SCAN", "program": "dft", "energy_above_hull_meV_per_atom": 13, "magnetic_order": "ferromagnetic"}, "notes_on_the_results": {"notes": ["No hyperfine field is given, since in our tests at Eu and Gd its contact part was 3 to 8 times the whole measured field.", "The remaining notes are on the crystal's structure and ground state.", "The crystal lies 13 meV per atom above another structure of this formula, one built by analogy with a form of PrMgRh, in space group Pnma."]}, "run_times": {"this_property": ["r²SCAN single point with electric field gradients, 2 runs (9 atoms, spin-polarised): 65 s (1,215 k-points) and 3.0 min (2,736 k-points) on 16 vCPUs (Intel Xeon)."]}}